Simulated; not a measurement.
{"formula": "Na2Al2As3", "space_group": "P2_1/c", "property": "electric field gradients and quadrupole couplings", "method": {"name": "r²SCAN", "program": "dft", "known_error": "In our tests on 74 crystals, 83 quadrupole couplings of various elements lay typically 10% from the measured ones, and within 25% four times in five, though small ones can be far off."}, "notes": ["The gradients are for atoms at rest. Vzz is the tensor's principal value of largest size. A coupling is the size of eQVzz/h, for the isotope's tabulated quadrupole moment Q (Stone, IAEA, INDC(NDS)-0833, 2021). A site's number counts its element's sites in the structure's order.", "The remaining notes are on the crystal's structure and ground state.", "The gap in r²SCAN is typically 20 to 30% too narrow, by our tests."], "caution": "Some of these results are doubtful; see the notes after them.", "values": {"sites": {"Na1": {"Vzz_1e21_V_per_m2": 0.97, "asymmetry": 0.93, "isotope": "23Na", "quadrupole_coupling_size_MHz": 2.44, "highest_NQR_line_MHz": 1.38}, "Na2": {"Vzz_1e21_V_per_m2": 0.58, "asymmetry": 0.81, "isotope": "23Na", "quadrupole_coupling_size_MHz": 1.47, "highest_NQR_line_MHz": 0.809}, "Na3": {"Vzz_1e21_V_per_m2": -0.6, "asymmetry": 0.45, "isotope": "23Na", "quadrupole_coupling_size_MHz": 1.5, "highest_NQR_line_MHz": 0.776}, "Na4": {"Vzz_1e21_V_per_m2": 0.69, "asymmetry": 0.95, "isotope": "23Na", "quadrupole_coupling_size_MHz": 1.74, "highest_NQR_line_MHz": 0.992}, "Al1": {"Vzz_1e21_V_per_m2": -0.8, "asymmetry": 0.56, "isotope": "27Al", "quadrupole_coupling_size_MHz": 2.82, "highest_NQR_line_MHz": 0.803}, "Al2": {"Vzz_1e21_V_per_m2": 1.16, "asymmetry": 0.31, "isotope": "27Al", "quadrupole_coupling_size_MHz": 4.1, "highest_NQR_line_MHz": 1.21}, "Al3": {"Vzz_1e21_V_per_m2": -0.95, "asymmetry": 0.78, "isotope": "27Al", "quadrupole_coupling_size_MHz": 3.37, "highest_NQR_line_MHz": 0.925}, "Al4": {"Vzz_1e21_V_per_m2": 0.49, "asymmetry": 0.97, "isotope": "27Al", "quadrupole_coupling_size_MHz": 1.74, "highest_NQR_line_MHz": 0.463}, "As1": {"Vzz_1e21_V_per_m2": -5.56, "asymmetry": 0.29, "Vzz_axis": "at 53° to its shortest bond (to Al)", "isotope": "75As", "quadrupole_coupling_size_MHz": 41.8, "highest_NQR_line_MHz": 21.2}, "As2": {"Vzz_1e21_V_per_m2": -3.95, "asymmetry": 0.93, "Vzz_axis": "at 33° to its shortest bond (to Al)", "isotope": "75As", "quadrupole_coupling_size_MHz": 29.7, "highest_NQR_line_MHz": 16.8}, "As3": {"Vzz_1e21_V_per_m2": 24.5, "asymmetry": 0.07, "Vzz_axis": "towards a neighbouring As", "isotope": "75As", "quadrupole_coupling_size_MHz": 184, "highest_NQR_line_MHz": 92.1}, "As4": {"Vzz_1e21_V_per_m2": 29.5, "asymmetry": 0.02, "Vzz_axis": "towards a neighbouring As", "isotope": "75As", "quadrupole_coupling_size_MHz": 222, "highest_NQR_line_MHz": 111}, "As5": {"Vzz_1e21_V_per_m2": 4.32, "asymmetry": 0.96, "Vzz_axis": "at 81° to its shortest bond (to Al)", "isotope": "75As", "quadrupole_coupling_size_MHz": 32.5, "highest_NQR_line_MHz": 18.6}, "As6": {"Vzz_1e21_V_per_m2": -3.67, "asymmetry": 0.18, "Vzz_axis": "at 61° to its shortest bond (to Al)", "isotope": "75As", "quadrupole_coupling_size_MHz": 27.6, "highest_NQR_line_MHz": 13.9}}}, "structure": {"cell": {"a": 13.119, "b": 6.731, "c": 14.413, "beta": 89.67}, "sites": [["Na", "4e", 0.067, 0.103, 0.0842], ["Na", "4e", 0.1498, 0.5901, 0.0193], ["Na", "4e", 0.3611, 0.0565, 0.0094], ["Na", "4e", 0.4131, 0.5486, 0.1068], ["Al", "4e", 0.0888, 0.7367, 0.2593], ["Al", "4e", 0.1842, 0.2139, 0.3348], ["Al", "4e", 0.3103, 0.7371, 0.3275], ["Al", "4e", 0.4066, 0.2039, 0.27], ["As", "4e", 0.021, 0.0316, 0.3423], ["As", "4e", 0.1603, 0.5502, 0.3951], ["As", "4e", 0.2463, 0.6618, 0.6701], ["As", "4e", 0.2505, 0.2102, 0.1744], ["As", "4e", 0.3378, 0.0462, 0.4132], ["As", "4e", 0.4652, 0.5309, 0.3257]], "relaxed_in": "r²SCAN", "starting_structure": "a measured one from the Crystallography Open Database"}, "ground_state": {"method": "r²SCAN", "program": "dft", "energy_above_hull_meV_per_atom": 0, "magnetic_order": "none"}, "notes_on_the_results": {"notes": ["By Löwdin's projections, As1's p orbital along the axis of Vzz holds 1.51 electrons, and the two across it 1.29 each on average; As3's p orbital along the axis of Vzz holds 1.01 electrons, and the two across it 1.44 each on average; As4's p orbital along the axis of Vzz holds 0.98 electrons, and the two across it 1.45 each on average. These counts move charge from anions to cations, so they compare only between sites with like neighbours, and to about 0.03 electron. In our tests such counts followed large changes of a gradient, but not always those of about 10%.", "Where the asymmetry is near 1, Vzz's sign and axis say little."]}, "run_times": {"this_property": ["r²SCAN single point with electric field gradients (56 atoms, 36 k-points): 38 s on 16 vCPUs (Intel Xeon).", "r²SCAN single point (56 atoms, 36 k-points): 91 s on 16 vCPUs (Intel Xeon).", "Together these used 34 vCPU-minutes."]}}